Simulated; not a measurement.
{"formula": "La3C2I3", "space_group": "C222_1", "property": "orbital make-up of the electronic states", "method": {"name": "r²SCAN+rVV10, with Löwdin's projections of the states", "program": "our DFT code", "known_error": "In our tests on 61 crystals, our DFT code and VASP agreed within 0.05 eV on a centre and 1 point on a share nine times in ten, but another choice of orbitals often changes a share by 10 to 60% of itself, and typically moves a centre by 0.1 eV, or by 0.3 for an early metal's d and 0.7 for a metal's p."}, "notes": ["Our DFT code projects the states on free atoms' orbitals, made orthogonal by Löwdin's method, and our own script averages over energy, so counts and shares are approximate.", "A shell's centre is the mean energy of the middle 80% of its filled states, over all its element's atoms, and its marks are the means around their 10% and 90% points. Its count includes its share of the bonds, so a formally empty shell has one too.", "Energies are from the valence-band top, and states are counted down to −12 eV, or −17 for La 5d, C 2p and I 5p. A shell may have gaps between its marks, so its centre is a mean and needn't be a level. Weight in a distant band can pull a mark far out, and the centre too.", "The shares of the highest filled and the lowest empty state are means over any states that are degenerate with them. Those within 0.3 eV can differ, since a flatter band nearby can outweigh that state.", "The rest of the states lies in shells that aren't named, such as most elements' outer s, or in no orbital, as between the atoms. Most metals' empty p shells aren't projected on, so their neighbours' counts and shares take in part of that weight.", "The d shell of La is wide enough to take in part of the neighbours' states, so its weight in the filled states can be too high.", "The f shell of La is empty in the free atom, so its count is mixed in from other states, and its weight in the filled states depends much on the projection.", "r²SCAN puts the empty f levels of La too low, so their share of the lowest empty states can be too high.", "These states are calculated without spin–orbit coupling, which would split I 5p."], "caution": "The crystal's structure or ground state is in some doubt; see the notes after the results.", "structure": {"cell": {"a": 12.051, "b": 17.75, "c": 17.735}, "sites": [["La", "4b", 0, 0.1293, 0.25], ["La", "4b", 0, 0.3314, 0.25], ["La", "8c", 0.0252, 0.3691, -0.0001], ["La", "8c", 0.0303, 0.1453, 0.4797], ["La", "8c", 0.2196, 0.2705, 0.1039], ["La", "8c", 0.223, 0.2525, 0.3806], ["La", "8c", 0.2455, 0.4855, 0.8998], ["C", "8c", 0.0023, 0.2216, 0.3498], ["C", "8c", 0.0029, 0.278, 0.0958], ["C", "8c", 0.2458, 0.4016, 0.0238], ["C", "8c", 0.2473, 0.1563, 0.4711], ["I", "8c", 0.0026, 0.2426, 0.6344], ["I", "8c", 0.0118, 0.0099, 0.8803], ["I", "8c", 0.0179, 0.4967, 0.3662], ["I", "8c", 0.2291, 0.3686, 0.7423], ["I", "8c", 0.2421, 0.1127, 0.7464], ["I", "8c", 0.247, 0.1148, 0.0065]], "relaxed_in": "r²SCAN+rVV10", "starting_structure": "a calculated one from the Materials Project"}, "values": {"filled_shells": {"La 5d": {"electrons_per_atom": 2.0, "centre_eV": null, "lower_mark_eV": null, "upper_mark_eV": -0.7}, "La 4f": {"electrons_per_atom": 0.2, "centre_eV": -2.42, "lower_mark_eV": -5.3, "upper_mark_eV": -0.4}, "C 2p": {"electrons_per_atom": 3.0, "centre_eV": -3.8, "lower_mark_eV": null, "upper_mark_eV": -1.0}, "I 5p": {"electrons_per_atom": 5.2, "centre_eV": -4.52, "lower_mark_eV": -5.5, "upper_mark_eV": -3.6}}, "shares_within_0.3_eV_of_the_valence_band_top_percent": {"La 5d": 43, "C 2p": 34, "La 4f": 17, "I 5p": 3, "the rest": 3}, "shares_within_0.3_eV_of_the_conduction_band_bottom_percent": {"La 5d": 77, "La 4f": 10, "C 2p": 5, "I 5p": 4, "the rest": 5}, "shares_of_the_highest_filled_state_percent": {"C 2p": 37, "La 5d": 35, "La 4f": 23, "I 5p": 2, "the rest": 4}, "shares_of_the_lowest_empty_state_percent": {"La 5d": 80, "La 4f": 8, "C 2p": 4, "I 5p": 3, "the rest": 5}}, "ground_state": {"method": "r²SCAN+rVV10", "program": "our DFT code", "energy_above_hull_meV_per_atom": 0, "magnetic_order": "none"}, "notes_on_the_results": {"notes": ["Part of La 5d lies far down, among the s bands, which pull its lower mark down to −9.0 eV, and can pull its centre too, which comes out at −3.31 eV, so neither is given as a value.", "Part of C 2p lies far down, among the s bands, which pull its lower mark down to −8.5 eV, so that isn't given as a value.", "The remaining notes are on the crystal's structure and ground state.", "The ground state's band edges weren't searched for again with spin–orbit coupling, so its gap with that may be too wide.", "In r²SCAN+rVV10, a gap as narrow as this crystal's is often half the real one, or less."]}, "run_times": {"this_property": ["Our DFT code, r²SCAN+rVV10 single point with density of states (64 atoms, 48 k-points, 144-point k-mesh for the density of states): 43 min on 16 vCPUs (Intel Xeon)."]}}